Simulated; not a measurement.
{"formula": "TaIrTe4", "space_group": "Pmn2_1", "property": "relaxed structure and formation energy", "method": {"name": "r²SCAN+rVV10", "program": "our DFT code", "known_error": "On layered crystals in our tests, it missed measured formation enthalpies by 0.08 eV per atom and volumes by 1.9% on average. Its competing phases and elements may have used any of our builds. Put on one zero, their energies agreed within 0.13 meV per atom in nine of ten, but about one magnetic run in fifty ended in another state."}, "notes": ["A learned potential took the relaxation's first steps, and DFT finished it. No distortion of lower symmetry was looked for, except any that an order of spins or orbitals brings, so the crystal may be unstable against one.", "The values with spin–orbit coupling rest on a further run, with no atom moved. All the others leave it out. In our tests on six compounds, our DFT code and VASP differed by 0.01 eV per atom on average in the coupling's effect on the formation energy.", "The hull is built from a list of measured and predicted phases of these elements, in the same method. Most of those were relaxed by a learned potential and then loosely by DFT, which in a few left the potential's cell as it was.", "In our tests the cohesive energies of 22 transition metals missed by 0.4 eV per atom on average, and a compound carries its elements' errors in proportion.", "A label such as Ir1 counts that element's sites, in the structure's order.", "The formation energy is relative to fcc Ir, bcc Ta and trigonal Te.", "Our list of phases has no other structure of this formula, so none was compared."], "caution": "Some of these results are doubtful; see the notes after them.", "values": {"formation_energy_eV_per_atom": -0.42, "energy_above_hull_meV_per_atom": 0, "cohesive_energy_eV_per_atom": 4.74, "band_gap_eV": 0.0, "states_at_fermi_level_per_eV_per_atom": 0.15, "unenhanced_sommerfeld_coefficient_mJ_per_K2_per_mol_of_atoms": 0.36, "density_g_per_cm3": 9.15, "volume_Å3_per_atom": 26.73, "magnetic_order": "none", "formation_energy_with_spin_orbit_eV_per_atom": -0.408, "band_gap_with_spin_orbit_eV": 0.0, "states_at_fermi_level_with_spin_orbit_per_eV_per_atom": 0.13, "dimensions_of_bonding": 2, "is_polar": true, "nearest_neighbours_Å": {"Ir–Te": 2.65, "Ta–Te": 2.65}, "neighbours": {"Ir1 and Ir2": "6 Te at 2.65 to 2.72 Å and 2 Ta at 3.07 to 3.10 Å [IrTe₆ octahedron, angles 80 to 111°]", "Ta1 and Ta2": "6 Te at 2.65 to 2.91 Å and 2 Ir at 3.07 to 3.10 Å [TaTe₆ octahedron, uneven bonds, angles 78 to 111°; 1 more Te at 3.85 to 3.90 Å]", "Te1 and Te7": "3 Ir at 2.65 to 2.69 Å", "Te2 and Te4": "1 Ir at 2.69 to 2.70 Å and 2 Ta at 2.76 Å", "Te3 and Te5": "3 Ta at 2.85 to 2.91 Å", "Te6 and Te8": "1 Ta at 2.65 Å and 2 Ir at 2.72 Å"}, "shortest_distances_of_other_pairs_Å": {"Ir–Ir": 3.81, "Ta–Ta": 3.81}, "lowest_mixture_of_other_formulas": [{"formula": "IrTe2", "space_group": "C2/m", "share_of_atoms": 0.5, "formation_energy_eV_per_atom": -0.341, "structure_is_from": "the Materials Project"}, {"formula": "TaTe2", "space_group": "C2/m", "share_of_atoms": 0.5, "formation_energy_eV_per_atom": -0.428, "structure_is_from": "the Materials Project"}], "energy_above_that_mixture_meV_per_atom": -35}, "structure": {"cell": {"a": 3.805, "b": 12.533, "c": 13.454}, "sites": [["Ir", "2a", 0, 0.0349, 0], ["Ir", "2a", 0, 0.2537, 0.4928], ["Ta", "2a", 0, 0.5543, 0.0045], ["Ta", "2a", 0, 0.7699, 0.4914], ["Te", "2a", 0, 0.0644, 0.398], ["Te", "2a", 0, 0.1773, 0.8506], ["Te", "2a", 0, 0.3489, 0.1055], ["Te", "2a", 0, 0.3936, 0.6454], ["Te", "2a", 0, 0.5649, 0.3923], ["Te", "2a", 0, 0.694, 0.857], ["Te", "2a", 0, 0.8459, 0.0943], ["Te", "2a", 0, 0.9134, 0.6358]], "relaxed_in": "r²SCAN+rVV10", "before_relaxation": {"source": "a calculated one from the Materials Project", "space_group": "Pmn2_1", "cell": {"a": 3.808, "b": 12.605, "c": 14.1}, "sites": [["Ir", "2a", 0, 0.0345, 0], ["Ir", "2a", 0, 0.2531, 0.4946], ["Ta", "2a", 0, 0.5523, 0.0058], ["Ta", "2a", 0, 0.7691, 0.4915], ["Te", "2a", 0, 0.065, 0.4028], ["Te", "2a", 0, 0.1771, 0.8572], ["Te", "2a", 0, 0.3482, 0.1028], ["Te", "2a", 0, 0.3933, 0.6397], ["Te", "2a", 0, 0.5657, 0.3958], ["Te", "2a", 0, 0.6924, 0.8657], ["Te", "2a", 0, 0.8467, 0.0912], ["Te", "2a", 0, 0.912, 0.6293]]}}, "notes_on_the_results": {"notes": ["The states at the Fermi level are averaged over about 0.1 eV. Its bands overlap so little that this average may be what gives it most of them, so they and the Sommerfeld coefficient are only rough.", "Through its 6 Te, each Ir shares edges with 4 Ir and 2 Ta. Through its 6 Te, each Ta shares edges with 2 Ir and 4 Ta.", "The strongest bonds, judged by their lengths, form layers, and the shortest contact between those is Te–Te at 3.86 Å.", "No lower state came from starting with parallel spins. The first, coarse run had moments, which died in the relaxation.", "It has no gap, as the valence and conduction bands overlap, by at least 0.11 eV.", "With spin–orbit coupling it has no gap, as the valence and conduction bands overlap by at least 0.05 eV. Without it there is none, as they overlap by at least 0.11 eV. The two overlaps come from different k-points, so a change in them needn't all be the coupling's.", "Its bands, in r²SCAN+rVV10, touch or overlap only slightly, and that functional can close a real gap."]}, "run_times": {"relaxation_and_ground_state": ["The learned potential PET-MAD, first guess at the structure, which DFT may not use (24 atoms): 19 s on 4 vCPUs (AMD EPYC).", "Our DFT code, r²SCAN+rVV10 single point (24 atoms, 12 k-points, spin-polarised): 1.8 min on 4 vCPUs (AMD EPYC).", "Our DFT code, r²SCAN+rVV10 single point, 3 runs (24 atoms, 81 k-points, light settings): from 24 s to 66 s (spin-polarised) on 16 vCPUs (AMD EPYC), summing to 2.2 min.", "Our DFT code, r²SCAN+rVV10 relaxation, 3 runs (24 atoms): from 1.7 min (144 k-points, 4 steps) to 3.5 min (56 k-points, spin-polarised, 9 steps) on 16 vCPUs (AMD EPYC), summing to 8.6 min.", "Our DFT code, r²SCAN+rVV10 single point with band energies, 3 runs (24 atoms, 90 k-points): from 53 s (bands at 22 k-points) to 96 s (bands at 94 k-points) on 16 vCPUs (AMD EPYC), summing to 3.4 min.", "Our DFT code, r²SCAN+rVV10 single point with density of states (24 atoms, 32 k-points, 256-point k-mesh for the density of states): 98 s on 16 vCPUs (AMD EPYC).", "Our DFT code, r²SCAN+rVV10+SOC single point with density of states (24 atoms, 32 k-points, 256-point k-mesh for the density of states): 32 min on 16 vCPUs (AMD EPYC).", "Our DFT code, r²SCAN+rVV10+SOC single point with band energies (24 atoms, 32 k-points, bands at 16 k-points): 2.3 min on 16 vCPUs (AMD EPYC).", "Together these used 14 vCPU-hours."]}}